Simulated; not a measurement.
{"material": "amorphous Si₀.₈Zr₀.₂O₂ on Si", "family": "amorphous insulators on silicon, germanium and other cubic channels", "design": {"channel": "Si", "host": "Si", "guest": "Zr", "share": 0.2, "nitrogen": 0}, "what": "band alignment of amorphous Si₀.₈Zr₀.₂O₂ and Si(001), as the mean of 10 stacks", "method": "A stack is periodic, with two abrupt interfaces on Si(001), and has no native oxide, interlayer, hydrogen or fixed charge. The insulator has just enough extra anions to take the electrons of the faces' cut bonds. The insulator was melted and quenched between the faces by the learned potential PET-MAD, with every mass set to 25 u, under restraints that keep the channel whole, its back bonds free of anions, the anions apart and the film unpolarised. Then r²SCAN relaxed it for up to about eight steps at one k-point, with the channel's inner planes held, and lined up the two sides by the potentials at their atoms. The insulator's edges are medians over 6 cells of the glass alone, which PET-MAD quenched and r²SCAN relaxed. They are from PBE0 with 1/ε∞ of exact exchange, in one snapshot of PET-MAD's zero-point and 300 K vibrations. The channel's edges are HSE06's at r²SCAN's lattice, with the valence edge raised as spin–orbit coupling raises r²SCAN's. The code is our DFT code, but for the channel's lattice and spin–orbit shift and the glass's ε∞, which are VASP's. The optical permittivity is from r²SCAN in VASP.", "check_against_measurements": {"summary": "This method failed its check, against internal photoemission from one group on 12 channels and photoemission from seven groups on silicon. Between channels, a change in the insulator's conduction edge over the channel's valence edge was 0.68 eV off (root mean square), where 0.5 was allowed and predicting no change gives 0.70. A change of insulator was 0.69 eV off for electrons, against 0.64, and 0.87 for holes, against 0.92. Without silica, both were about twice as far off as predicting no change. Against internal photoemission, the conduction edges of insulators other than silica lay 0.5 eV too low on silicon, on average, and 0.5 eV too high on germanium. Barriers for holes were 0.7 eV too high on average, and Al₂O₃'s and HfO₂'s on silicon 0.9 to 2.3 eV too high. Nine of the alloy channels weren't compared, SiGe among them. The channel's gap, which the barrier for electrons subtracts, is unchecked, as are the density, the permittivity and the bonds.", "properties": {}}, "caveats": ["The potential feels no long-range field, and it sets where the ions near the interface end up, and so the interface's dipole. Melting eight pairs again in r²SCAN moved their mean barriers by up to 0.7 eV, and the standard errors leave that out.", "A stack has a gap if r²SCAN gives it over 0.3 eV at its one k-point. The others are averaged in, and the mean is unsound if they are the majority.", "By our own rule, a cell is partly crystallised if its cations' strongest Bragg peak is over half a perfect crystal's. Glassy ones have 0.15 to 0.4 of it, and some lie between.", "The hybrid's gaps of these glasses can miss those of real films by about 2 eV either way. Silica's is 9.9 eV against a measured 8.9 (Afanas'ev and Stesmans, 2000)."], "against_photoemission": "This very pair wasn't compared. In the check's SiO₂ on Si, the insulator's conduction edge over the channel's valence edge is 0.11 eV below the median of 3 series of measurements (whose values span 0.2 eV), and the barrier for holes is 1.13 eV above the median of 5 series of measurements (whose values span 0.5 eV). This design may miss by another amount.", "percent_of_stacks_with_a_gap": 80.0, "channel_gap_ev": 1.117, "values": {"electron_barrier_ev": 2.382, "hole_barrier_ev": 5.482, "insulator_gap_ev": 8.981, "density_g_cm3": 2.627, "optical_permittivity": 2.398}, "standard_errors_of_sampling": {"electron_barrier_ev": 0.249, "hole_barrier_ev": 0.249, "insulator_gap_ev": 0.105, "density_g_cm3": 0.036, "optical_permittivity": 0.027}, "standard_deviation_between_stacks_ev": 0.699, "with_the_glass_edges_from": {"r2scan": {"electron_barrier_ev": 1.144, "hole_barrier_ev": 3.319}, "hse06": {"electron_barrier_ev": 1.396, "hole_barrier_ev": 4.147}, "dielectric_dependent_pbe0_at_rest": {"electron_barrier_ev": 2.343, "hole_barrier_ev": 5.617}}, "partly_crystallised_but_counted_with_the_rest": {"stacks": "0 of 10", "cells_of_the_glass": "0 of 6"}, "definitions": "The barrier for holes is the channel's valence edge less the insulator's, and that for electrons is the insulator's conduction edge less the channel's. By our own rule, the glass's valence edge passes over one filled level for every 20 anions, which in oxides usually puts it 0.2 to 0.7 eV under the highest, and with nitrogen can put it further. Its conduction edge passes over up to as many empty levels that are spread over fewer than ten atoms.", "run_times": ["r²SCAN and HSE06 on the channel's crystal in our DFT code (8 atoms): 26 s on 16 vCPUs (Intel Xeon).", "melt, quench and vibrations of the glass with PET-MAD, 6 runs (105 atoms): 2,096 to 2,919 s each on 4 vCPUs (AMD EPYC).", "r²SCAN relaxation of the glass in our DFT code, 6 runs (105 atoms): 147 to 298 s each on 16 vCPUs (AMD EPYC, Intel Xeon).", "levels of the glass in our DFT code, once with HSE06 and twice with dielectric-dependent PBE0, 6 runs (105 atoms): 172 to 448 s each on 16 vCPUs (AMD EPYC, Intel Xeon).", "melt and quench of the insulator on the channel with PET-MAD, 10 runs (224 atoms): 577 to 1,143 s each on 16 vCPUs (AMD EPYC, Intel Xeon).", "r²SCAN relaxation of the stack in our DFT code, 10 runs (224 atoms): 92 to 252 s each on 16 vCPUs (AMD EPYC, Intel Xeon)."]}